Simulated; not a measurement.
{"formula": "CoN2Se2", "space_group": "C2/m", "property": "plasma frequency and Fermi velocity", "method": {"name": "r²SCAN+rVV10", "program": "The DFT code and BoltzTraP2 26.3.1", "known_error": "In our tests on 28 metals, its plasma frequencies missed the measured ones by 13% in the median and were mostly too high, most of all in the magnets Fe and FeSn, at 1.7 and 2.6 times the measured."}, "notes": ["BoltzTraP2 interpolated the bands from 1564 irreducible k-points. The sums over the Fermi surface are at 300 K, without spin–orbit coupling. The plasma frequency is Drude's, unscreened. All electrons are taken to have one mean free path λ, which isn't calculated. Correlations that make electrons heavier are left out."], "caution": "Some of these results are doubtful; see the notes after them.", "structure": {"cell": {"a": 5.767, "b": 3.32, "c": 9.955, "beta": 93.82}, "sites": [["Co", "2a", 0, 0, 0], ["N", "4i", 0.0298, 0, 0.4489], ["Se", "4i", 0.3171, 0, 0.862]], "relaxed_in": "r²SCAN+rVV10", "starting_structure": "a calculated one from the Alexandria database"}, "values": {"plasma_frequency_eV": 2.02, "rms_fermi_velocity_1e5_m_per_s": 2.72, "resistivity_times_mean_free_path_1e-16_ohm_m2": 33.9, "lowest_plasma_frequency_eV": 0.14, "highest_plasma_frequency_eV": 2.48, "resistivity_times_mean_free_path_along_best_axis_1e-16_ohm_m2": 22.6, "resistivity_times_mean_free_path_along_worst_axis_1e-16_ohm_m2": null}, "ground_state": {"method": "r²SCAN+rVV10", "program": "dft", "energy_above_hull_meV_per_atom": 89, "magnetic_order": "none"}, "notes_on_the_results": {"notes": ["The plasma frequency is 2.48 eV along a, 2.46 along b and 0.14 normal to the ab plane, with a root mean square of 2.02. On their own k-mesh, these sums have 0.40 states per eV and atom at the Fermi level.", "The resistivity times λ is 22.6 × 10⁻¹⁶ Ω m² along a, 22.7 along b and 5100 normal to the ab plane, with a harmonic mean of 33.9. A product of over 999 isn't given as a value, since it is only rough, and the k-mesh's noise can make it far too low.", "A plasma frequency under 0.2 eV may be mostly the k-mesh's noise."]}, "run_times": {"this_property": ["r²SCAN+rVV10 single point with band energies, 5 runs (5 atoms, 480 k-points): from 8 s (bands at 218 k-points) to 15 s (bands at 1,564 k-points) on 16 vCPUs (AMD EPYC), summing to 48 s.", "BoltzTraP2, band interpolation and Boltzmann transport, 3 runs (5 atoms, 2 bands): from 3 s (218 irreducible k-points) to 11 s (1,564 irreducible k-points) on 4 vCPUs (AMD EPYC), summing to 19 s.", "Together these used 14 vCPU-minutes."]}}